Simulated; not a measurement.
{"formula": "Rb6H4S", "space_group": "Cmcm", "property": "refractive index and optical absorption", "method": {"name": "r²SCAN+rVV10 by independent particles, moved to HSE06's gap, without excitons, local fields, phonons or spin–orbit coupling", "program": "dft", "known_error": "In our tests on 54 crystals with direct gaps over 1.2 eV, it missed the refractive index measured below the gap by 3% on average, while Abbe numbers were about a quarter too high, and absorption near the edge was often only half the measured."}, "notes": ["The onsets share the error of HSE06's gap. In our tests on 150 semiconductors to which it gave 1 to 4 eV, HSE06 missed the measured gap by 0.3 eV on average, and was up to about 1 eV too narrow in ionic ones.", "The remaining notes are on the crystal's structure and ground state.", "The gap in r²SCAN+rVV10 is typically 20 to 30% too narrow, by our tests."], "values": {"refractive_index_at_long_wavelengths": 1.7, "electronic_permittivity": 2.88, "refractive_index_at_589_nm": 1.76, "refractive_index_at_589_nm_by_polarisation": {"along a": 1.74, "along b": 1.77, "along c": 1.76}, "birefringence_at_long_wavelengths": 0.019, "birefringence_at_589_nm": 0.028, "abbe_number": 15, "onset_of_direct_absorption_at_1_per_μm_eV": 3.47, "onset_above_band_gap_eV": 0.06, "onset_of_direct_absorption_at_10_per_μm_eV": 3.98, "direct_absorption_at_589_nm_per_μm": 0, "efficiency_of_an_ideal_solar_cell_0.5_μm_thick_by_direct_absorption_percent": 1.1}, "structure": {"cell": {"a": 4.424, "b": 13.7, "c": 21.076}, "sites": [["Rb", "4a", 0, 0, 0], ["Rb", "4c", 0, 0.1711, 0.25], ["Rb", "8f", 0, 0.2688, 0.5884], ["Rb", "8f", 0, 0.4496, 0.1612], ["H", "8f", 0, 0.0928, 0.1241], ["H", "8f", 0, 0.3617, 0.0393], ["S", "4c", 0, 0.8369, 0.25]], "relaxed_in": "r²SCAN+rVV10", "starting_structure": "a calculated one from the Alexandria database"}, "ground_state": {"method": "r²SCAN+rVV10", "program": "dft", "energy_above_hull_meV_per_atom": 26, "magnetic_order": "none"}, "notes_on_the_results": {"notes": ["Every transition is moved up by 0.65 eV, which makes the least direct gap 3.42 eV, as in HSE06. That is also its band gap, to within 0.02 eV.", "The transition across r²SCAN+rVV10's least direct gap, at Γ, is weak: its Kane energy 2|p|²/m is 0.18 eV, as a mean over polarisations (0.55 along a, 0.00 along b and 0.00 along c). That is summed over the 2 transitions within about 0.03 eV of the lowest. The first transition at that point whose mean Kane energy is 1 eV or more lies 0.57 eV higher.", "Some polarisation reaches 1 per μm at 3.42 eV, and at 3.90 eV all of them do, a spread of 0.48 eV. By axis, it is first reached at 3.42 eV along a, 3.90 eV along b and 3.83 eV along c. In between, the strongest absorption falls back to 1.6 per μm, at 3.84 eV.", "Up to 10 eV, the mean ε₂, smoothed by 0.1 eV, has peaks of 2.1 at 4.2 eV, 2.9 at 4.8 eV, 2.9 at 6.1 eV and 2.0 at 7.6 eV."]}, "run_times": {"this_property": ["HSE06 single point with band energies (22 atoms, 20 k-points, bands at 5 k-points): 21 s on 32 vCPUs (Intel Xeon).", "r²SCAN+rVV10 single point with independent-particle optics (22 atoms, 40 k-points, 20-point k-mesh for the optics, 177 bands, k·p interpolation between the k-points): 20 s on 16 vCPUs (AMD EPYC).", "r²SCAN+rVV10 single point with independent-particle optics (22 atoms, 40 k-points, 1 k-point for the optics, 48 empty bands): 22 s on 16 vCPUs (Intel Xeon).", "Together these used 22 vCPU-minutes."]}}